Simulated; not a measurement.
{"formula": "In2AsP", "space_group": "P-4m2", "property": "piezoelectric response", "method": {"name": "r²SCAN+rVV10, from the Berry phases and stresses of strained cells, the Born charges and the vibrations at Γ, at 0 K, with the response to a field in r²SCAN", "program": "dft", "known_error": "In our tests of r²SCAN on three crystals like wurtzite, d₃₃ was 2 to 20% from the measured one, and a soft crystal's coefficients, or those whose electrons' and atoms' parts largely cancel, can be much further off."}, "notes": ["The coefficients are the independent ones of one domain, in Voigt's notation, with x along a and y in the plane of a and b. e is for a held strain, and d for a free crystal."], "caution": "Some of these results are doubtful; see the notes after them.", "structure": {"cell": {"a": 4.231, "c": 5.98}, "sites": [["In", "2g", 0, 0.5, 0.2578], ["As", "1a", 0, 0, 0], ["P", "1c", 0.5, 0.5, 0.5]], "relaxed_in": "r²SCAN+rVV10", "starting_structure": "a calculated one from the Materials Project"}, "values": {"largest_longitudinal_e_C_per_m2": 0.03, "largest_longitudinal_d_pC_per_N": 0.3, "largest_shear_d_pC_per_N": 0.6, "size_of_hydrostatic_d_pC_per_N": 0.0, "largest_longitudinal_g_mV_m_per_N": 2.8, "largest_thickness_coupling_k2_percent": 0.0, "largest_shear_thickness_coupling_k2_percent": 0.0, "largest_clamped_film_e31f_C_per_m2": 0.03, "largest_harvesting_figure_GPa": 0.0, "e_C_per_m2": {"e15": -0.03, "e31": -0.02}, "d_pC_per_N": {"d15": -0.6, "d31": -0.3}, "elastic_constants_GPa": {"C11": 114, "C12": 30.1, "C13": 52.1, "C33": 91.8, "C44": 41.5, "C66": 20.1}}, "ground_state": {"method": "r²SCAN+rVV10", "program": "dft", "energy_above_hull_meV_per_atom": 5, "magnetic_order": "none"}, "notes_on_the_results": {"notes": ["The longitudinal e is largest in size along (x, y, z) = (0.82, 0.00, 0.58), at −0.03 C/m². Of that, −0.93 comes from the electrons with the atoms held, and +0.90 from the atoms' shifts.", "A plate's most nearly longitudinal thickness vibration has a coupling k² of under 0.1%, however the plate is cut. A shear thickness vibration's k² is under 0.1% in any cut.", "In a film that its substrate holds in the plane, the transverse coefficient e₃₁,f, which is the charge on its faces for a stretch in the plane, is up to 0.03 C/m² in size, with the film's normal along the lattice's [110]. The harvesting figure e₃₁,f²/ε is under 0.1 GPa.", "In size, the largest longitudinal d is 0.3 pC/N, along (x, y, z) = (0.82, 0.00, 0.58). The largest voltage coefficient g of a plate with electrodes on its faces, which is d over the free crystal's permittivity, both along its normal, is 2.8 mV m/N, along (x, y, z) = (0.82, 0.00, 0.58). The largest shear coefficient of any cut is 0.6 pC/N in size, with the field along a, and the shear in a plane that contains the field. The crystal isn't polar, so an equal pressure on all sides gives no polarisation.", "No total e here reaches 0.1 C/m², and two programs' values can differ by 0.02 C/m², so e and the figures that follow from it are rough.", "The remaining notes are on the crystal's structure and ground state.", "At its size, the gap in r²SCAN+rVV10 is typically 20 to 40% too narrow, by our tests, and can be under half the real one."]}, "run_times": {"this_property": ["r²SCAN+rVV10 finite-difference Γ-point phonons with their ground state (4 atoms, 392 k-points): 81 s on 4 vCPUs (AMD EPYC).", "r²SCAN DFPT permittivity and Born charges with their ground state (4 atoms, 392 k-points, further k-points of its own for the field's response): 71 s on 4 vCPUs (AMD EPYC).", "r²SCAN+rVV10 single point with Berry-phase polarisation, 3 runs (4 atoms, 968 k-points): 37 s to 1.7 min each on 4 vCPUs (AMD EPYC), summing to 3.9 min.", "r²SCAN+rVV10 single point with Berry-phase polarisation (4 atoms, 968 k-points): 27 s on 16 vCPUs (AMD EPYC).", "r²SCAN+rVV10 single point with Berry-phase polarisation (4 atoms, 968 k-points): 5 s on one H100 GPU.", "Together these used 33 vCPU-minutes and 5 s of an H100."]}}